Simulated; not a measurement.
{"formula": "MoFe2", "space_group": "P6_3/mmc", "property": "surface energy and work function", "of": {"face": "(0 0 0 1)", "terminations": ["Fe, with Mo at 0.47 Å beneath it as cut", "Mo, with 3 Fe at 1.48 Å beneath it as cut"]}, "method": {"name": "r²SCAN on a slab", "program": "dft", "known_error": "In our r²SCAN tests on four faces of Fe and Ni, work functions were 0.25 to 1.0 eV too low, and Fe's mean surface energy matched measurement; other magnets' are untested."}, "notes": ["The slab was started in the crystal's magnetic order, and no other was tried at the face.", "The surface stress is rough: in our test on one face of a metal, it went from 0.8 to 1.9 N/m with the mesh and the thickness.", "The moments are sizes, for each element's outermost atoms, however deep those lie. Each is within a sphere whose radius is about 0.4 of its atom's shortest bond, so a change in that bond at the face changes the value by that alone.", "The cut breaks 45.0 Mo–Fe (2.79 to 2.81 Å), 15.0 Fe–Fe (2.41 Å) and 15.0 Mo–Mo (2.93 Å) bonds per nm², for the two new faces together.", "The slab's two sides differ, so its energy and stress are their means, and any pair of numbers is in the order of the terminations.", "The slab is bare and stoichiometric. A learned potential (PET-OMat) chose its cut and starting positions, from which r²SCAN relaxed it, with its middle held. A reconstruction may have been missed, and no other thickness was tried.", "The remaining notes are on the crystal's structure and ground state.", "r²SCAN puts the magnetic metals Cr, Fe and Co too low in energy beside many of their compounds, so one that has been made can seem unstable, most of all where that element is among its competing phases.", "r²SCAN can give a metal moments that are too large, or that the real one lacks, and can choose the wrong order."], "structure": {"cell": {"a": 4.804, "c": 7.828}, "sites": [["Mo", "4f", "1/3", "2/3", 0.0607], ["Fe", "2a", 0, 0, 0], ["Fe", "6h", 0.8304, 0.6608, 0.25]], "relaxed_in": "r²SCAN", "starting_structure": "a calculated one from the Materials Project", "slab": {"atoms": 24, "thickness_A": 15.7, "surface_cell": {"a": 4.8, "b": 4.8, "gamma": 120.0}}}, "values": {"mean_surface_energy_J_per_m2": 2.94, "work_function_eV": [3.65, 3.97], "mean_tensile_surface_stress_averaged_over_directions_N_per_m": 0.1, "outer_atoms_move_out_from_slab_middle_A": [{"Fe": -0.06}, {"Mo": -0.48}], "moment_within_spheres_of_topmost_atoms_μB": [{"Fe": 2.95}, {"Fe": 2.6}], "their_moment_within_spheres_in_the_crystal_μB": [{"Fe": 2.72}, {"Fe": 2.71}]}, "ground_state": {"method": "r²SCAN", "program": "dft", "energy_above_hull_meV_per_atom": 141, "magnetic_order": "ferromagnetic"}, "notes_on_the_results": {"notes": ["Another cut of this face gives 2.74 J/m², as the mean of its two sides.", "Another cut of this face gives 2.92 J/m²."]}, "run_times": {"this_property": ["The learned potential PET-OMat, first guess at the structure, which DFT may not use (12 atoms): 14 s on 4 vCPUs (AMD EPYC).", "The learned potential PET-OMat, screening and relaxations of candidate slabs, 3 runs (at most 96 atoms): from 83 s (1 face) to 2.6 min (12 faces) on 16 vCPUs, summing to 5.5 min.", "r²SCAN relaxation in a fixed cell (36 atoms, 40 k-points, spin-polarised, cell with vacuum, 6 steps): 1.8 min on 16 vCPUs (AMD EPYC).", "r²SCAN single point, 2 runs (spin-polarised): 82 s (36 atoms, 84 k-points, cell with vacuum) and 3.3 min (24 atoms, 864 k-points) on 16 vCPUs (AMD EPYC).", "r²SCAN single point, 2 runs (12 atoms, spin-polarised): 48 s (1,296 k-points) and 2.2 min (1,344 k-points) on 4 vCPUs (Intel Xeon 6975P-C).", "r²SCAN relaxation in a fixed cell, 5 runs (spin-polarised, cell with vacuum): from 55 s (24 atoms, 64 k-points, 6 steps) to 6.1 min (72 atoms, 24 k-points, 6 steps) on 16 vCPUs (AMD EPYC), summing to 17 min.", "r²SCAN single point, 7 runs (spin-polarised): from 63 s (24 atoms, 144 k-points, cell with vacuum) to 7.1 min (72 atoms, 48 k-points, cell with vacuum) on 16 vCPUs, summing to 22 min.", "Together these used 14 vCPU-hours.", "These runs were for 6 cuts of its faces together."]}}